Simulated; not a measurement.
{"formula": "BaTe2", "space_group": "I4/mcm", "property": "surface energy and band edges", "of": {"face": "(1 1 2)", "termination": "Te, with Ba2Te2 at 0.92 Å beneath it as cut"}, "method": {"name": "r²SCAN+rVV10 on a slab, with HSE06 for the band edges that are marked so", "program": "dft", "known_error": "In our tests on ten faces, ionisation energies were on average 0.4 eV off in HSE06 and 0.8 in r²SCAN, and up to 1.1 and 1.7 too low (MgO), and seven faces' affinities 0.3 and 0.4 eV off on average, and up to 0.9 and 1.2; the surface energy is untested."}, "notes": ["The cut breaks 11.6 Ba–Te (3.58 Å) bonds per nm², for the two new faces together.", "The slab is bare and stoichiometric. A learned potential (PET-OMat) chose its cut and starting positions, from which r²SCAN+rVV10 relaxed it, with its middle held. A reconstruction may have been missed.", "The values leave out spin–orbit coupling.", "The remaining notes are on the crystal's structure and ground state.", "Without spin–orbit coupling, a narrow gap in r²SCAN+rVV10 of a compound of Sb, Te, Hg or Tl can be too wide as well as too narrow."], "caution": "The crystal's structure or ground state is in some doubt; see the notes after the results.", "values": {"surface_energy_J_per_m2": 0.49, "ionisation_energy_eV": 3.96, "electron_affinity_eV": 3.23, "ionisation_energy_hse06_eV": 4.15, "electron_affinity_hse06_eV": 3.03, "gap_at_face_eV": 0.73, "tensile_surface_stress_averaged_over_directions_N_per_m": 0.4, "outer_atoms_move_out_from_slab_middle_A": {"Te": 0.0}}, "structure": {"cell": {"a": 7.204, "c": 8.925}, "sites": [["Ba", "4a", 0, 0, 0.25], ["Te", "8h", 0.1368, 0.6368, 0]], "relaxed_in": "r²SCAN+rVV10", "starting_structure": "a calculated one from the Materials Project", "slab": {"atoms": 42, "thickness_A": 23.5, "surface_cell": {"a": 6.77, "b": 10.19, "gamma": 90.0}}}, "ground_state": {"method": "r²SCAN+rVV10", "program": "dft", "energy_above_hull_meV_per_atom": 0, "magnetic_order": "none"}, "notes_on_the_results": {"notes": ["Another cut of this face gives 0.51 J/m².", "The remaining notes are on the crystal's structure and ground state.", "Learned potentials relaxed some other structures of this formula and put them higher, and DFT didn't calculate them, so one may still be lower."]}, "run_times": {"this_property": ["The learned potential PET-OMat, first guess at the structure, which DFT may not use (6 atoms): 9 s on 4 vCPUs (AMD EPYC).", "The learned potential PET-OMat, screening and relaxations of candidate slabs, 3 runs (at most 128 atoms): from 67 s (1 face) to 5.4 min (13 faces) on 16 vCPUs (AMD EPYC), summing to 8.7 min.", "r²SCAN+rVV10 relaxation in a fixed cell, 8 runs (cell with vacuum): from 35 s (30 atoms, 12 k-points, 4 steps) to 2.4 min (48 atoms, 9 k-points, 8 steps) on 16 vCPUs (AMD EPYC), summing to 9.5 min.", "r²SCAN+rVV10 single point, 15 runs: from 13 s (12 atoms, 90 k-points) to 90 s (48 atoms, 12 k-points, cell with vacuum) on 16 vCPUs (AMD EPYC), summing to 8.7 min.", "r²SCAN+rVV10 single point, 4 runs: from 17 s (6 atoms, 175 k-points) to 49 s (6 atoms, 832 k-points) on 4 vCPUs (AMD EPYC), summing to 1.9 min.", "r²SCAN+rVV10 single point with band energies, 4 runs (cell with vacuum): from 74 s (42 atoms, 15 k-points, bands at 17 k-points) to 3.8 min (48 atoms, 12 k-points, bands at 17 k-points) on 16 vCPUs (AMD EPYC), summing to 7.7 min.", "r²SCAN+rVV10 single point with band energies, 2 runs (6 atoms, bands at 1 k-point): 7 s (75 k-points) and 9 s (5×5×5 k-mesh) on 4 vCPUs (AMD EPYC).", "HSE06 single point with band energies (6 atoms, 75 k-points, bands at 5 k-points): 26 s on 16 vCPUs (AMD EPYC).", "HSE06 single point, 3 runs (cell with vacuum): from 45 min (36 atoms, 4 k-points) to 1.8 h (30 atoms, 6 k-points) on 16 vCPUs (AMD EPYC), summing to 3.9 h.", "HSE06 single point, unfinished (36 atoms, 6 k-points, cell with vacuum): 5.0 h on 16 vCPUs (AMD EPYC).", "Together these used 153 vCPU-hours.", "These runs were for 5 cuts of its faces together."]}}